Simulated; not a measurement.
{"formula": "MgGeN2", "space_group": "I-42d", "property": "dielectric response", "method": {"name": "r²SCAN perturbation theory, at 0 K", "program": "dft", "known_error": "In our tests against measurements, in r²SCAN, electronic permittivities of main-group and closed-shell compounds were typically 4% too high (65 crystals), and static ones under 20 were 4% off (85, mostly measured at room temperature)."}, "notes": ["The indices and the reflectance, at normal incidence, hold well below the gap and above the vibrations, and the polarisability is by Clausius and Mossotti's relation. A single permittivity is a mean over directions, and the single index and the reflectance follow from the mean electronic permittivity. The principal indices are listed lowest first, and the birefringence is their spread.", "Tensors have x along a and y in the plane of a and b, and a Born tensor is that of the atom at its site's listed position, with a row for each direction of the field.", "The listed frequencies are harmonic, at Γ and transverse, with each degenerate set given once. Stability away from Γ wasn't calculated.", "The static permittivity is for a cell that keeps its shape, so it leaves out any part from a piezoelectric strain.", "The remaining notes are on the crystal's structure and ground state.", "The gap in r²SCAN is typically 20 to 30% too narrow, by our tests."], "caution": "Some of these results are doubtful; see the notes after them.", "structure": {"cell": {"a": 4.681, "c": 8.559}, "sites": [["Mg", "4a", 0, 0, 0], ["Ge", "4b", 0, 0, 0.5], ["N", "8d", 0.2889, 0.25, 0.125]], "relaxed_in": "r²SCAN", "starting_structure": "a calculated one from the Alexandria database"}, "values": {"static_permittivity": 8.73, "electronic_permittivity": 4.72, "ionic_permittivity": 4.01, "refractive_index": 2.17, "principal_refractive_indices": [2.146, 2.146, 2.227], "birefringence": 0.081, "reflectance_below_the_gap": 0.137, "electronic_polarisability_Å3_per_formula_unit": 6.2, "static_permittivity_tensor": [[8.27, 0, 0], [0, 8.27, 0], [0, 0, 9.65]], "electronic_permittivity_tensor": [[4.61, 0, 0], [0, 4.61, 0], [0, 0, 4.96]], "born_charges_e": [{"site": "Mg", "mean": 1.95, "tensor": [[2.0, 0.14, 0], [-0.14, 2.0, 0], [0, 0, 1.85]]}, {"site": "Ge", "mean": 3.09, "tensor": [[2.95, -0.52, 0], [0.52, 2.95, 0], [0, 0, 3.37]]}, {"site": "N", "mean": -2.52, "tensor": [[-2.28, 0, 0], [0, -2.67, 0.57], [0, 0.56, -2.61]]}], "infrared_active_frequencies_cm-1": [259, 270, 316, 370, 495, 498, 604, 708, 717], "permittivity_that_each_adds": [0.01, 0.01, 0.0, 0.19, 0.37, 1.28, 1.63, 0.25, 0.27], "other_optical_frequencies_cm-1": [284, 400, 529, 604, 669, 756], "highest_polar_longitudinal_frequency_cm-1": 818}, "ground_state": {"method": "r²SCAN", "program": "dft", "energy_above_hull_meV_per_atom": 27, "magnetic_order": "none"}, "notes_on_the_results": {"notes": ["The k-mesh may be coarse for the vibrations. It wasn't refined further, since a small error in their forces would change the static permittivity by under 4%.", "Of the 4.01 that the ions add to the mean permittivity, 1.63 comes from the vibration at 604 cm⁻¹ (kinetic energy 80% N and 15% Ge), 1.28 from that at 498 cm⁻¹ (78% N and 14% Mg) and 0.37 from that at 495 cm⁻¹ (71% N and 29% Mg). The lowest vibration that adds 0.1 or more is at 370 cm⁻¹ (72% Mg and 27% Ge), and adds 0.19. The polar vibrations' mean frequency, weighted by what each adds and taken over inverse squares, is 543 cm⁻¹.", "The lowest optical vibration's kinetic energy is 72% Ge, 18% Mg and 10% N, and the highest one's 100% N.", "The remaining notes are on the crystal's structure and ground state.", "The crystal lies 27 meV per atom above another structure of this formula, one from the Materials Project in space group Pna2_1."]}, "run_times": {"this_property": ["r²SCAN DFPT Γ-point phonons, permittivity and Born charges with their ground state (8 atoms, 5×5×5 k-mesh, further k-points of its own for the field's response): 35 s on 4 vCPUs (AMD EPYC)."]}}